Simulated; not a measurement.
{"step": "AlH3(N(CH3)3)* → AlH3* + N(CH3)3*", "covered_by": "Me-amd*, 4 in the cell, or 2.5 a nm²", "abbreviations": {"Me-amd": "N,N'-dimethylacetamidinate, C4H9N2"}, "face": "Rh(111)", "about": "Part of a network of reactions for the thermal atomic layer deposition of Rh on itself. The slab was cut from the crystal at rev-vdW-DF2's lattice (a = 3.811 Å), and is 6.6 Å thick, with its lowest 50% of atoms held. In rev-vdW-DF2's tests of this slab with Cl, CO and an adatom, a finer k-mesh than the energies' moved an energy of adsorption by up to 0.01 eV (0.6%), a wider cell (where the site was the same) by 0.04 eV (2.1%), and more held layers by 0.06 eV (3.0%), where the percentages are of those energies' mean size. The clean slab has no moment in rev-vdW-DF2, but r²SCAN+rVV10 has a magnetic state that is 3 meV an atom lower, which isn't used.", "method": "Plane-wave PAW DFT in our DFT code. rev-vdW-DF2 made the structures and vibrations, from starts that learned potentials proposed, and r²SCAN+rVV10, optB88-vdW and RPBE are single points on those structures. optB88-vdW is close kin to rev-vdW-DF2, so their agreement shows little. RPBE has no dispersion, so it binds large fragments too weakly, to the slab and to each other. A star marks what is adsorbed. Energies are electronic, with no zero-point energy unless they say so. PET-MAD ran with D3 dispersion. The slab is Rh100, with its lowest 50 atoms held, in a cell of 1.57 nm² by 27.5 Å, with a dipole correction. Its k-mesh is 2×2 shifted for structures and 3×3 for energies, which are extrapolated from a Gaussian smearing of 0.2 eV. Each energy had a search for lower electronic states. rev-vdW-DF2's also tested for a magnet, and the other methods have spin only where it found one. In a bond or a structure the slab's atoms are marked (s) and the layer's (l), and z is from the slab's highest atom under the layer alone. Atoms count as bonded within 1.22 times the sum of their covalent radii plus 0.1 Å, and hollows of different stacking aren't told apart. Wavenumbers are with the slab held still, so by the reduced mass the stretch of a bond to one of its atoms is too low, by up to about half where that atom is much the lighter. The layer is held still too, so the stretch of a heavy atom's bond to one of its light atoms can be several times too low. The layer's copies are spectators, and whatever the equation names is added to them. Every structure has that same count, which stay whole on the slab but are arranged anew, and its energy is taken against the layer alone, as its own search arranged it, which needn't be the lowest way. What is added can squeeze the spectators into the rest of a small cell, which can cost more than on a wide face at this coverage. Only a metal atom that is added, bare or in a complex, may bond to spectators, and not if one of its ligands is their like. Any other bond to one counts as another species, and so as another step. Whether such a layer would form, or last at a process's temperature, isn't tested here. Each reactant and product is at its lowest found, in a cell of its own with the whole layer. But AlH3(N(CH3)3)* was sought by landing the free molecule, so a lower form may lie behind a barrier. A path may pass through such a form, and the values still count from the given one.", "the_layer_alone_in_rev-vdW-DF2": {"copies_by_their_bonds": {"N to 1 Rh (×2)": 4}}, "search": "The learned potential PET-MAD began 36 scans and 80 guesses with the bonds half made, tried tops in 48 further arrangements of the spectators, and refined the lowest. DFT tried 3 of its lowest paths, and a lower one may exist. Moves between sites, of the spectators too, are taken to be faster than the step.", "known_errors": ["Against 15 barriers of small molecules on Ru, Rh, Ir and NiAl, derived from measurements (three are those of functionals that match molecular beams, one of them RPBE), the mean absolute error was 0.41 eV (46% of the mean size) in rev-vdW-DF2, 0.50 (55%) in r²SCAN+rVV10, 0.35 (39%) in optB88-vdW and 0.16 (18%) in RPBE. On average rev-vdW-DF2 put the 7 from the gas 0.56 eV (77%) too low, the 5 splittings on the surface 0.29 eV (31%) too low and the 3 recombinations 0.28 eV (22%) too high. In rev-vdW-DF2, 29 differences between them of over 0.2 eV (0.87 on average) were 58% off, and 86% had the right sign. So rev-vdW-DF2 missed our pass mark (0.2 eV and 25%, with differences under 50% off and 85% right in sign). RPBE met it. Trends between faces are barely tested. No measured case had a halogen, a precursor or a large ligand, or was on Mo or a silicide.", "In all 26 whole reactions that were checked against tabulated enthalpies (of metal halides, carbonyls and RuO₄), all four methods put the way from the gaseous precursor to the film too far uphill, by a mean 1.6 to 1.9 eV a molecule (47% to 57% of the mean size). Their spread doesn't show this error, and how it's shared among the steps is unknown.", "That check is of clean faces. Among spectators only two values were checked, water's binding among O on Ru and CO's barrier to burning among O on Rh (with 0.44 of a layer, against the measured 0.5), and the mean absolute error was 0.18 eV (20% of the mean size) in rev-vdW-DF2, 0.33 (37%) in r²SCAN+rVV10, 0.18 (21%) in optB88-vdW and 0.27 (30%) in RPBE. These are too few for a pass.", "A lower arrangement may exist. A fragment that is no step's reactant has seldom had such a start.", "Of 161 random states and tops on covered faces, a search twice as long from another seed found one lower by over 0.1 eV for 29 (18%), by 1.12 eV at most, and only a higher one for 25. It found one for 1 of the 2 that had none.", "In 14 random cases with no spin in the narrower cells, VASP's r²SCAN+rVV10 gave the saddles' heights over their two ends within 0.008 eV of this program's on average (1.0% of their mean size), and 0.04 eV at worst."], "outcome": "On the lowest proposed path DFT found no saddle, and its products relaxed straight back to the reactants. The path may rise further, so the barrier is a lower bound for it. The top is no stationary point: DFT relaxed it with its reacting coordinates held where PET-MAD's path was highest, and with springs on any other bond within the adsorbate that was about to part.", "top_above_the_reactants_eV": {"covered": {"rev-vdW-DF2": 1.13, "r²SCAN+rVV10": 1.41, "optB88-vdW": 1.16, "RPBE": 0.21, "range": "1.20 eV, 123% of their mean size (0.28 eV without RPBE)"}, "clean": {"rev-vdW-DF2": 1.49, "r²SCAN+rVV10": 1.61, "optB88-vdW": 1.45, "RPBE": 1.54}}, "top_above_the_free_molecule_eV": {"covered": {"rev-vdW-DF2": -2.05, "r²SCAN+rVV10": -2.39, "optB88-vdW": -1.97, "RPBE": -0.79, "range": "1.60 eV, 89% of their mean size (0.42 eV without RPBE)", "signs": "agree"}, "clean": {"rev-vdW-DF2": -2.53, "r²SCAN+rVV10": -3.04, "optB88-vdW": -2.38, "RPBE": -1.3}}, "entrance": "PET-MAD pressed the molecule through the layer onto the slab and lifted it off in several ways, and DFT relaxed only the highest point of the lowest one or two, with the height of its centre held and springs that keep its bonds from stretching far, which can raise it. A point whose layer then moved by over 0.8 Å is passed over, so the easiest way in may be lower. It lay 5.8 Å from the slab, and at -0.24 eV against the free molecule in rev-vdW-DF2. So no clear barrier over the gas was seen, but the potential may hide one further in. The layer moved by up to 0.5 Å in that relaxation, so a point further in may lie higher.", "rates": {"about": "By transition-state theory, at kT/h over the highest in free energy of the top and the two sides, with no tunnelling, diffusion or count of equivalent paths. Where two fragments meet, a constant is per site, and is to be multiplied by both coverages. The adsorbate's atoms vibrate harmonically on a rigid slab, with imaginary modes and those under 50 cm⁻¹ raised to that, which understates the entropy of what is loosely bound. They leave out the layer's own vibrations and the entropy of its arrangements. The products apart have no energy here, so no rise to them is counted.", "°C": [200, 300, 400], "forward": {"rev-vdW-DF2_zero_point_change_to_the_top_eV": -0.12, "rev-vdW-DF2_prefactor_over_the_top_at_300_°C_per_s": "1.8e+14", "log10_rate_constant_per_s": {"rev-vdW-DF2": [3.4, 5.4, 6.8], "r²SCAN+rVV10": [0.5, 3.0, 4.7], "optB88-vdW": [3.1, 5.1, 6.6], "RPBE": [13.0, 13.1, 13.1], "range": [12.5, 10.1, 8.4], "range_without_RPBE": [2.9, 2.4, 2.1]}}, "from_the_gas": {"about": "Of an ideal gas that is trapped at every collision, and then either leaves or takes this step, on 15 sites a nm². It assumes a free way to where the path begins, which may be a ready hole in the layer, so the real chance may be orders of magnitude lower.", "collisions_per_site_and_s_at_10_Pa": [8600.0, 7800.0, 7200.0], "log10_chance_per_collision_if_the_way_in_is_free": {"rev-vdW-DF2": [0.0, 0.0, 0.0], "r²SCAN+rVV10": [0.0, 0.0, 0.0], "optB88-vdW": [0.0, 0.0, 0.0], "RPBE": [0.0, 0.0, 0.0], "range": [0.0, 0.0, 0.0], "range_without_RPBE": [0.0, 0.0, 0.0]}}}, "in_rev-vdW-DF2": {"apart": {"AlH3(N(CH3)3)*": "Al to 3 Rh; H to 1 Rh (×3)"}, "along_the_path": {"before": {"eV_against_the_top_on_the_structures_mesh": -1.09, "parting_Al1–N6_Å": 2.04, "bonded": "Al to 3 Rh; H to 1 Rh (×3)"}, "top": {"eV_against_the_top_on_the_structures_mesh": 0.0, "parting_Al1–N6_Å": 3.79, "bonded": "Al to 3 Rh; H to 1 Rh (×3)"}}, "at_the_top": {"bonds_to_the_slab_Å": {"Al1–Rh(s)": [2.38, 2.41, 2.41], "H15–Rh(s)": [1.71], "H16–Rh(s)": [1.71], "H17–Rh(s)": [1.69]}, "own_bonds_Å": {"C2–N6": 1.45, "N6–C7": 1.45, "N6–C11": 1.45, "Al1–H15": 1.75, "Al1–H16": 1.75, "Al1–H17": 1.8}, "bader_charge_e": 0.63, "bader_charges_e": {"Al1": 1.91, "C2": 0.34, "N6": -0.97, "C7": 0.34, "C11": 0.35}, "work_function_eV": {"the_layer_alone": 3.09, "with_it": 2.96}, "wavenumbers_cm-1": "20i 29 48 54 64 67 217 225 259 272 277 293 336 347 359 398 417 418 818 867 982 1015 1032 1035 1036 1084 1085 1164 1262 1266 1388 1389 1424 1427 1428 1431 1443 1452 1456 1466 1496 1512 2789 2794 2810 2954 2957 2963 3001 3007 3009", "to_the_nearest_spectators_Å": ["H15–C(l) 2.54", "H16–N(l) 2.64", "H4–H(l) 2.65"], "structure_Å": "Al1 0.00 0.00 1.70; C2 -0.18 -1.66 5.33; H3 0.18 -2.19 6.24; H4 -1.20 -2.00 5.12; H5 0.46 -1.95 4.48; N6 -0.16 -0.22 5.49; C7 1.20 0.27 5.68; H8 1.67 -0.14 6.61; H9 1.82 0.00 4.82; H10 1.19 1.37 5.77; C11 -1.06 0.23 6.53; H12 -0.78 -0.17 7.54; H13 -2.08 -0.10 6.31; H14 -1.05 1.33 6.59; H15 0.02 1.75 1.65; H16 1.54 -0.83 1.65; H17 -1.47 -1.05 1.62; Rh(s) -1.40 -0.81 -0.05; Rh(s) 1.45 -0.78 -0.06; Rh(s) 0.04 1.65 -0.05; C(l) 0.09 4.06 2.70; N(l) 2.98 -3.02 2.03; H(l) -1.02 -3.68 3.08"}}, "notes": ["Some of the clean face's values are from a cell of another width."], "doubts": ["Some of these results are doubtful; see the notes after them."], "notes_on_the_results": {"doubts": ["On PET-MAD 20 of 56 starts of AlH3(N(CH3)3)* broke up, so it may split where it reaches the slab, as most of those starts put it in a ready hole in the layer. Its state is only the lowest that stayed whole.", "On PET-MAD 73 of 112 starts of AlH3(N(CH3)3)* on the clean face broke up, so it may split as it lands. Its state is only the lowest that stayed whole."]}, "run_times": ["a search for a fragment's layers with the learned potential PET-MAD (220 atoms): 6,507 s on 16 vCPUs (AMD EPYC).", "anneals by molecular dynamics, and relaxations with a learned potential, and not DFT (160 atoms): 91 s on one shared H100.", "relaxations with a learned potential, and not DFT (160 atoms): 2 s on one shared H100.", "rev-vdW-DF2 relaxation of a slab in our DFT code, 4 runs (160 atoms): 304 to 665 s each on 16 vCPUs (AMD EPYC).", "rev-vdW-DF2 single point on a slab in our DFT code, with a search for lower electronic states, 3 runs (160 atoms): 78 to 1,406 s each on 16 vCPUs (AMD EPYC).", "a search for a fragment's poses with the learned potential PET-MAD (117 atoms): 1,973 s on 16 vCPUs (Intel Xeon).", "a search for a step's saddles with the learned potential PET-MAD, 2 runs (117 to 177 atoms): 5,937 to 6,927 s each on 16 vCPUs (AMD EPYC).", "a search for a fragment's poses among spectators with the learned potential PET-MAD (177 atoms): 3,229 s on 16 vCPUs (AMD EPYC).", "rev-vdW-DF2 search for a saddle and its ends in our DFT code, with the learned potential PET-MAD choosing the steps (177 atoms): 3,811 s on 16 vCPUs (AMD EPYC).", "r²SCAN+rVV10 single point on a slab in our DFT code, with a search for lower electronic states, 2 runs (160 to 177 atoms): 463 to 547 s each on 16 vCPUs (AMD EPYC).", "optB88-vdW single point on a slab in our DFT code, with a search for lower electronic states, 2 runs (160 to 177 atoms): 143 to 487 s each on 16 vCPUs (AMD EPYC, Intel Xeon).", "RPBE single point on a slab in our DFT code, with a search for lower electronic states, 2 runs (160 to 177 atoms): 109 to 290 s each on 16 vCPUs (AMD EPYC, Intel Xeon).", "a run of our DFT code that needed more memory (177 atoms): 883 s on 16 vCPUs (Intel Xeon).", "rev-vdW-DF2 single point on a slab in our DFT code, with a search for lower electronic states (177 atoms): 2,292 s on 32 vCPUs (Intel Xeon).", "rev-vdW-DF2 force constants of an adsorbate by finite differences in our DFT code, 3 runs (177 atoms): 872 to 1,745 s each on 16 vCPUs (AMD EPYC)."]}